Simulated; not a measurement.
{"film": "amorphous In–Ga oxide (In:Ga = 2:1)", "defect": "one added H", "method": "Plane-wave PAW DFT in VASP 6.6.1, with the potentials In_d, Ga_d_GW, Zn, O and H, at 450 eV, in a periodic amorphous cell of about 72 metal atoms, made self-consistent at the one k-point (¼, ¼, ¼). Each run begins with a rough one in PBEsol, which in a charged cell gives a BRMIX warning, as it starts from neutral atoms. Every run is a single point at a structure that r²SCAN relaxed in our DFT code, in a cell that a learned potential had quenched. A defect's structure is a minimum from a search about one site. It needn't be the lowest there, nor its charge the stable one. The cell has one defect for about 100 O, and a uniform background cancels any charge. Its O are matched to the perfect film's by the least movement, which also names any vacant site, and a distance from the defect is from the nearest of that site and its H. r²SCAN and LAK are meta-GGAs, and HSE06 is a screened hybrid. A quadrupole coupling, as NMR sees it, is C_Q = eQV_zz/h, where V_zz is the largest principal value in size of the electric field gradient at the nucleus, with the atoms at rest and no spin. η is that tensor's asymmetry, from 0 to 1, and near 1 the sign of C_Q means little. Q is 2.85783 for ²H, −25.58 for ¹⁷O, 772 for ¹¹⁵In, 107 for ⁷¹Ga and 122 for ⁶⁷Zn, in mb (Pyykkö, Mol. Phys. 116, 1328, 2018), the last good to 8%. The cores are frozen, so their polarisation is left out. The atoms described are any H, any hydroxyl's O, the nearest metal to any H on metal and, where electrons are trapped, the nearby metal or pair of metals whose spheres gain most s electrons in r²SCAN. Beside an H, those must also match the metals that hold the electrons in our DFT code. If that leaves no O or no metal, the most changed one is added, which is that within 4 Å whose 1s level the defect moves most, up or down. In, Ga and Zn count as bonded to O within 2.65, 2.35 and 2.5 Å, and to H within 2.45, 2.2 and 2.25, and H to O within 1.3.", "film's_making": "The film is modelled by 8 cubic, periodic and stoichiometric cells of 180 atoms, with no surface and no hydrogen of their own. A learned potential cooled each from a melt, at 10 K/ps from 1,900 to 700 K, at no pressure. r²SCAN relaxed the cells to zero pressure, though a cube keeps a shear stress of about 1 GPa, and aged them: it put a vacancy (neutral, and +2) or a proton at each O, or a hydride beside each metal atom, relaxed, undid that and relaxed again, and kept any form that was over 0.04 eV lower with no O–O or metal–metal bond. A wider search can still find lower ones. A sputtered or ALD film isn't made so, and its structure may differ.", "known_errors": "Against PySCF's r²SCAN with all electrons in 11 small molecules, the gradients at In, Ga and Zn were on average 10 to 12% too small with the usual potentials, and 2 to 4% with semicore ones, which free the next s and p shells. With either they were about 4% too small at O, and 3% too large at H. In four cells of amorphous InGaZnO₄, semicore potentials raised In's by 10%, Ga's by 9% and Zn's by 4%. No value here is corrected for that. In five defects' cells with the usual potentials, a cutoff of 600 eV or four k-points moved an element's in r²SCAN by under 1% on average. No larger cell was tried, and no second code has repeated a film.", "lab_check": "Against seven measured couplings of Zn, Ga and O in crystalline oxides and hydroxides, r²SCAN's median miss was 20%, which misses our bar of 15%, LAK's 20% and HSE06's 18%. r²SCAN's were 20 to 26% too small at three Ga, 43% at the one Zn, and up to 17% too large at three O. With semicore potentials, which we tried afterwards, its median miss was 18%. We found none at In or H, or in a film.", "series": "Quadrupole couplings: added H atoms in amorphous In–Ga oxide (In:Ga = 2:1)", "cell": {"name": "cell 3, site 81", "atoms_with_no_defect": "In48 Ga24 O108", "side_Å": 13.19, "film's_density_g/cm³": 6.44}, "charge": "−1", "hydrogen_is": "H on metal", "atoms_within_4_Å_of_the_defect_or_described_below,_by_their_numbers_in_this_cell,_xyz_in_Å": "H 180: 0.00 0.00 0.00; In 7: 0.80 -0.46 -1.52; In 43: -0.35 1.96 0.20; O 103: -0.86 -0.18 2.04; Ga 54: -0.64 -1.87 1.35; O 171: 1.06 1.88 -1.52; O 88: 1.19 -2.06 1.28; O 81: -1.61 -2.21 -0.20; O 102: 2.71 0.59 0.23; O 89: -0.84 0.10 -2.72; O 130: -2.34 1.61 0.60; O 120: 0.94 -2.55 -1.82; Ga 69: -2.65 0.43 2.00; O 158: 1.24 2.96 1.15; Ga 56: 2.63 1.83 1.58; O 109: 2.66 0.00 -2.48; O 134: -1.45 3.05 -1.39; O 119: 1.88 0.77 3.07; Ga 68: 3.03 1.60 -1.44; In 0: -0.45 2.13 -3.13; Ga 58: -3.40 -1.88 -0.34; In 29: 2.37 -1.28 2.84; In 14: -0.21 0.47 3.96", "about_this_form": ["This form came from a search for H on metal, which usually isn't the lowest at this charge: in r²SCAN a hydroxyl beside a metal–metal bond is often lower."], "nuclei": [{"nucleus": "²H of atom 180", "is": "an H on metal", "neighbours_(and_how_many_O_each_metal_has)": "In at 1.78 Å (4 O), In at 2.00 Å (4 O); nearest O at 2.22 and 2.64 Å", "C_Q_MHz": {"r²SCAN": 0.048, "LAK": 0.05, "HSE06": 0.049}, "η": {"r²SCAN": 0.8, "LAK": 0.81, "HSE06": 0.79}}, {"nucleus": "¹⁷O of atom 171", "is": "the most changed O within 4 Å", "neighbours_(and_how_many_O_each_metal_has)": "Ga at 1.99 Å (6 O), In at 2.22 Å (4 O), In at 2.23 Å (6 O), In at 2.36 Å (4 O)", "from_the_defect_Å": 2.64, "in_the_perfect_film": "Ga at 1.89 Å (4 O), In at 2.11 Å (5 O), In at 2.21 Å (6 O), In at 2.41 Å (6 O)", "moved_from_there_Å": 1.06, "in_the_perfect_film_in_r²SCAN": {"C_Q_MHz": 2.89, "η": 0.4}, "C_Q_MHz": {"r²SCAN": -2.75, "LAK": -2.64, "HSE06": -2.86}, "η": {"r²SCAN": 0.97, "LAK": 0.89, "HSE06": 0.98}}, {"nucleus": "¹¹⁵In of atom 7", "is": "the nearest metal to an H on metal", "neighbours": "O at 2.11, 2.12, 2.14 and 2.36 Å; H at 1.78 Å; nearest metal Ga at 3.04 Å", "from_the_defect_Å": 1.78, "in_the_perfect_film": "O at 2.05, 2.06, 2.11, 2.26 and 2.41 Å; nearest metal Ga at 2.97 Å", "moved_from_there_Å": 0.59, "in_the_perfect_film_in_r²SCAN": {"C_Q_MHz": -338, "η": 0.83}, "C_Q_MHz": {"r²SCAN": -212, "LAK": -214, "HSE06": -220}, "η": {"r²SCAN": 0.63, "LAK": 0.61, "HSE06": 0.63}}], "other_atoms_within_4_Å": {"columns": "the atom (and its neighbours), its distance from the defect in Å, C_Q in MHz in the perfect film in r²SCAN, the same here in r²SCAN, LAK and HSE06, and η here in r²SCAN", "rows": ["In 43 (4 O and 1 H, was 6 O) 2.00 336 -307 -302 -327 0.27", "O 103 (InGa2) 2.22 3.06 4.58 4.42 4.74 0.48", "Ga 54 (4 O) 2.40 -10.0 -8.6 -8.5 -8.8 0.84", "O 88 (In2Ga) 2.71 3.76 4.97 4.61 5.22 0.40", "O 81 (InGa2, was In2Ga2) 2.74 3.41 5.35 4.99 5.55 0.46", "O 102 (InGa2) 2.79 4.62 -3.63 -3.48 -3.74 0.93", "O 89 (In2Ga) 2.85 5.30 5.31 4.89 5.61 0.26", "O 130 (In2Ga) 2.91 5.06 5.32 4.84 5.65 0.25", "O 120 (In4) 3.28 2.60 3.37 3.19 3.50 0.20", "Ga 69 (5 O) 3.35 -16.5 17.6 17.7 18.0 0.55", "O 158 (In2Ga) 3.40 -4.41 5.11 4.84 5.32 0.53", "Ga 56 (4 O) 3.57 -18.1 23.6 23.9 24.6 0.67", "O 109 (InGa2) 3.64 3.03 2.84 2.63 2.97 0.67", "O 134 (In3Ga) 3.65 -1.40 -0.90 -0.86 -0.91 0.56", "O 119 (In2Ga2, was In2Ga) 3.68 3.03 2.01 1.95 2.03 0.13", "Ga 68 (6 O, was 4 O) 3.72 -16.0 18.9 18.9 19.3 0.33", "In 0 (6 O) 3.81 313 189 186 199 0.64", "Ga 58 (4 O) 3.89 17.8 13.1 13.0 13.6 0.49", "In 29 (5 O) 3.91 -356 267 264 -280 0.99", "In 14 (6 O, was 5 O) 3.99 -162 245 243 258 0.39"]}, "run_times": ["r²SCAN ground state, with core levels and field gradients, in VASP, 2 runs (180 to 181 atoms): 770 to 1,109 s each on 16 vCPUs (AMD EPYC).", "LAK ground state, with core levels and field gradients, in VASP (181 atoms): 714 s on 16 vCPUs (AMD EPYC).", "HSE06 ground state, with core levels and field gradients, in VASP (181 atoms): 3,935 s on 16 vCPUs (Intel Xeon)."]}